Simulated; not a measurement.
{"formula": "Pd5Pt5Cu2", "space_group": "C2/m", "property": "orbital make-up of the electronic states", "method": {"name": "r²SCAN, with Löwdin's projections of the states", "program": "our DFT code", "known_error": "In our tests on 61 crystals, our DFT code and VASP agreed within 0.05 eV on a centre and 1 point on a share nine times in ten, but another choice of orbitals often changes a share by 10 to 60% of itself, and typically moves a centre by 0.1 eV, or by 0.3 for an early metal's d and 0.7 for a metal's p."}, "notes": ["Our DFT code projects the states on free atoms' orbitals, made orthogonal by Löwdin's method, and our own script averages over energy, so counts and shares are approximate.", "A shell's centre is the mean energy of the middle 80% of its filled states, over all its element's atoms, and its marks are the means around their 10% and 90% points. Its count includes its share of the bonds, so a formally empty shell has one too.", "Energies are from the Fermi level, and states are counted down to −12 eV. A shell may have gaps between its marks, so its centre is a mean and needn't be a level. Weight in a distant band can pull a mark far out, and the centre too.", "Densities of states are of both spins, and are converged to about 5%, except beside narrow peaks and in dips. Those at the Fermi level are averaged over about 0.1 eV, so beside a steep edge they take in its tail.", "The rest of the states lies in shells that aren't named, such as most elements' outer s, or in no orbital, as between the atoms. Most metals' empty p shells aren't projected on, so their neighbours' counts and shares take in part of that weight.", "These states are calculated without spin–orbit coupling, which would split Pt 5d."], "values": {"filled_shells": {"Pd 4d": {"electrons_per_atom": 9.3, "centre_eV": -2.82, "lower_mark_eV": -5.2, "upper_mark_eV": -0.6}, "Pt 5d": {"electrons_per_atom": 9.0, "centre_eV": -3.13, "lower_mark_eV": -5.5, "upper_mark_eV": -0.5}, "Cu 3d": {"electrons_per_atom": 9.7, "centre_eV": -2.14, "lower_mark_eV": -3.9, "upper_mark_eV": -0.8}}, "states_at_the_fermi_level_per_eV_per_atom": 1.21, "mean_states_per_eV_per_atom_in_ranges_from_the_fermi_level": {"−1.5 to 0 eV": 1.6, "−0.3 to 0 eV": 1.4, "0 to 0.3 eV": 0.92, "0 to 1.5 eV": 0.45}, "shares_at_the_fermi_level_percent": {"Pt 5d": 48, "Pd 4d": 41, "Cu 3d": 4, "the rest": 6}, "states_at_the_fermi_level_per_eV_per_atom_of_its_element": {"Pd 4d": 1.2, "Pt 5d": 1.39, "Cu 3d": 0.31}}, "structure": {"cell": {"a": 11.601, "b": 3.878, "c": 8.645, "beta": 116.18}, "sites": [["Pd", "2a", 0, 0, 0], ["Pd", "4i", 0.1637, 0, 0.4986], ["Pd", "4i", 0.2558, 0, 0.2525], ["Pt", "2d", 0, 0.5, 0.5], ["Pt", "4i", 0.3318, 0, 0.9985], ["Pt", "4i", 0.4217, 0, 0.7502], ["Cu", "4i", 0.0837, 0, 0.7514]], "relaxed_in": "r²SCAN", "starting_structure": "a calculated one from the Alexandria database"}, "ground_state": {"method": "r²SCAN", "program": "our DFT code", "energy_above_hull_meV_per_atom": 16, "magnetic_order": "none"}, "notes_on_the_results": {"notes": ["Within 1.5 eV of the Fermi level the density of states, per eV and atom and averaged over about 0.1 eV, is highest (1.90) at −0.50 eV. Within 1.5 eV of the Fermi level it is lowest (0.24) at the upper end of that range."]}, "run_times": {"this_property": ["Our DFT code, r²SCAN single point with density of states (12 atoms, 10×10×10 k-mesh, 19×19×19 k-mesh for the density of states): 4.8 min on 16 vCPUs (AMD EPYC)."]}}